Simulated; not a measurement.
{"formula": "SnS2", "space_group": "P-3m1", "property": "the electronic and static permittivities, Born charges and optical vibrations at Γ", "method": {"name": "a repeat of the dielectric response, starting from the crystal as relaxed in r²SCAN+rVV10", "program": "VASP 6.6.1", "run_in": "r²SCAN+rVV10", "the_first_calculation_was_run_in": "r²SCAN+rVV10", "as_run": ["VASP calculated the response to a field from finite fields, and the vibrations at Γ from displacements in r²SCAN+rVV10, for the crystal as our DFT code relaxed it."], "by_quantity": ["birefringence: r²SCAN+rVV10, of the electrons alone, at long wavelengths; in size", "refractive index: r²SCAN+rVV10, of the electrons alone, at long wavelengths"], "the_first_calculation_in_general": "Perturbation theory gives the electronic permittivity and, except in most magnets, the Born charges. Where it can't take the ground state's functional, another stands in. Harmonic vibrations give the ions' part. Against measurements, r²SCAN's electronic permittivity was typically 5% off (HSE06's 2%), at worst 31% high or 66% low, and the top frequency 3%. Across 120 crystals, r²SCAN's static permittivity was typically 4% off below 20, and 21% above. Our DFT code gives the electrons' response and force constants. A repeat uses VASP. Our own scripts take slopes where runs give only forces or Berry phases, impose symmetry and sum rules, find the modes, and apply Gonze and Lee's formulas.", "caveats": ["VASP's response to a field is on a fixed k-mesh, and unlike our DFT code's has no test of its own error."]}, "notes": ["VASP calculated the response to a field from finite fields, and the vibrations at Γ from displacements in r²SCAN+rVV10, for the crystal as our DFT code relaxed it.", "VASP's response to a field is on a fixed k-mesh, and unlike our DFT code's has no test of its own error. We set its finite fields up to 2.5 times as strong as those from which VASP warns of tunnelling."], "structure": {"cell": {"a": 3.661, "c": 5.965}, "sites": [["Sn", "1a", 0, 0, 0], ["S", "2d", "1/3", "2/3", 0.2455]], "relaxed_in": "r²SCAN+rVV10", "starting_structure": "a measured one from the Crystallography Open Database"}, "values": {"electronic_permittivity": 6.74, "static_permittivity": 13.1, "refractive_index": 2.595, "birefringence": 0.452, "lowest_optical_vibration_at_Γ_in_cm⁻¹": 208, "highest_vibration_at_Γ_without_the_longitudinal_shift_in_cm⁻¹": 344, "highest_vibration_at_Γ_with_the_longitudinal_shift_in_cm⁻¹": 359}, "notes_on_the_results": {"notes": ["Electronic permittivity ε∞, with the ions held: 7.49 in the plane of a and b and 5.22 along c, with a mean of 6.74. Well below the gap and above the vibrations, the mean gives a refractive index of 2.595, and the birefringence is 0.452, with the lower index for a field along c.", "Born charges in e, as means over directions: Sn +3.85 (principal values +1.80, +4.88 and +4.88), S −1.93 (principal values −2.44, −2.44 and −0.90).", "Static permittivity, with the ions free and the cell held: 16.9 in the plane of a and b and 5.69 along c, with a mean of 13.1. Of the 6.41 that the ions add to the mean, 6.26 comes from the vibration at 208 cm⁻¹ (kinetic energy 65% S and 35% Sn). The polar vibrations' mean frequency, weighted by what each adds and taken over inverse squares, is 210 cm⁻¹.", "Optical vibrations at Γ, without the longitudinal shift, in cm⁻¹: 208* (×2), 210 (×2), 318, 344*. Those marked * are infrared-active. The lowest one's kinetic energy is 65% S and 35% Sn, and the highest one's 65% S and 35% Sn. With the field that a long polar wave brings, the highest frequency in any direction is 359 cm⁻¹."]}, "run_times": {"this_calculation": ["VASP, r²SCAN+rVV10 finite-field permittivity and Born charges with their ground state (3 atoms, 320 k-points): 58 min on 16 vCPUs (AMD EPYC).", "VASP, r²SCAN+rVV10 forces in one displaced cell for Γ phonons, 3 runs (3 atoms, 243 k-points): 40 to 55 s each on 16 vCPUs, summing to 2.3 min.", "Together these used 16 vCPU-hours."]}}